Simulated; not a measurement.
{"formula": "Mn2Co4GaSi", "space_group": "R-3m", "property": "relaxed structure and formation energy", "method": {"name": "r²SCAN", "program": "dft", "known_error": "On magnetic metals in our tests, it missed measured formation enthalpies by 0.08 eV per atom and volumes by 2% on average. Its competing phases and elements may have used one too. Put on one zero, their energies agreed within 0.13 meV per atom in nine of ten, but about one magnetic run in fifty ended in another state."}, "notes": ["A learned potential took the relaxation's first steps, and DFT finished it. No distortion of lower symmetry was looked for, except any that an order of spins or orbitals brings, so the crystal may be unstable against one.", "The hull is built from a list of measured and predicted phases of these elements, in the same method. Most of those were relaxed by a learned potential and then loosely by DFT, which in a few left the potential's cell as it was.", "In our tests the cohesive energies of 22 transition metals missed by 0.4 eV per atom on average, and a compound carries its elements' errors in proportion.", "The states at the Fermi level are averaged over about 0.1 eV.", "A label such as Co1 counts that element's sites, in the structure's order.", "Our list of phases has no other structure of this formula, so none was compared.", "r²SCAN puts the magnetic metals Cr, Fe and Co too low in energy beside many of their compounds, so one that has been made can seem unstable, most of all where that element is among its competing phases. In our tests, the formation energies of CoSb, Co₂P, Zr₂Co, HfCo₂, FeGe, FeSi and Cr₃Si lay about 0.1 to 0.2 eV per atom above measured ones, but those of Pt's alloys with Cr or Fe (CrPt₃, FePt, FePt₃ and Fe₃Pt) lay about as far below.", "r²SCAN can give a metal moments that are too large, or that the real one lacks, and can choose the wrong order."], "values": {"formation_energy_eV_per_atom": -0.365, "energy_above_hull_meV_per_atom": 0, "cohesive_energy_eV_per_atom": 4.47, "band_gap_eV": 0.0, "states_at_fermi_level_per_eV_per_atom": 0.4, "unenhanced_sommerfeld_coefficient_mJ_per_K2_per_mol_of_atoms": 0.93, "density_g_per_cm3": 8.27, "volume_Å3_per_atom": 11.12, "magnetic_order": "ferromagnetic", "kind_of_order_is_decided_in_this_method": true, "net_moment_μB_per_formula_unit": 9.12, "dimensions_of_bonding": 3, "is_polar": false, "nearest_neighbours_Å": {"Co–Si": 2.38, "Mn–Co": 2.4, "Co–Ga": 2.46}, "neighbours": {"Mn": "8 Co at 2.40 to 2.48 Å, 3 Ga at 2.81 Å and 3 Si at 2.82 Å", "Co1": "4 Mn (1 at 2.40 and 3 at 2.46 Å), 3 Si at 2.42 Å, 1 Ga at 2.49 Å and 6 Co (3 at 2.76 and 3 at 2.81 Å)", "Co2": "1 Si at 2.38 Å, 4 Mn (3 at 2.41 and 1 at 2.48 Å), 3 Ga at 2.46 Å and 6 Co (3 at 2.81 and 3 at 2.88 Å)", "Ga": "8 Co (6 at 2.46 and 2 at 2.49 Å) and 6 Mn at 2.81 Å", "Si": "8 Co (2 at 2.38 and 6 at 2.42 Å) and 6 Mn at 2.82 Å"}, "shortest_distances_of_other_pairs_Å": {"Mn–Mn": 3.96, "Ga–Ga": 3.98, "Si–Si": 3.98, "Ga–Si": 3.98}, "lowest_mixture_of_other_formulas": [{"formula": "Mn4Co8GaSi3", "space_group": "R-3m", "share_of_atoms": 0.5, "formation_energy_eV_per_atom": -0.428, "structure_is_by_analogy": true}, {"formula": "Mn4Co8Ga3Si", "space_group": "R-3m", "share_of_atoms": 0.5, "formation_energy_eV_per_atom": -0.293, "structure_is_by_analogy": true}], "energy_above_that_mixture_meV_per_atom": -5}, "structure": {"cell": {"a": 3.977, "c": 19.493}, "sites": [["Mn", "6c", 0, 0, 0.2506], ["Co", "6c", 0, 0, 0.1276], ["Co", "6c", 0, 0, 0.3781], ["Ga", "3a", 0, 0, 0], ["Si", "3b", 0, 0, 0.5]], "relaxed_in": "r²SCAN", "before_relaxation": {"source": "a guess, made by putting other elements into another crystal's structure, and relaxing or resizing it with learned potentials", "space_group": "R-3m", "cell": {"a": 3.975, "c": 19.477}, "sites": [["Mn", "6c", 0, 0, 0.2504], ["Co", "6c", 0, 0, 0.1275], ["Co", "6c", 0, 0, 0.3779], ["Ga", "3a", 0, 0, 0], ["Si", "3b", 0, 0, 0.5]]}}, "notes_on_the_results": {"notes": ["The formation energy is relative to antiferromagnetic δ-Mn (lower in r²SCAN than its usual form), ferromagnetic fcc Co (lower in r²SCAN than its usual form), α-Ga and diamond Si.", "The relaxed crystal is itself among the listed phases, one built by analogy with a form of Mn₂Co₄GaGe."]}, "run_times": {"relaxation_and_ground_state": ["The learned potential PET-OMat, first guess at the structure, which DFT may not use (8 atoms): 11 s on 4 vCPUs (AMD EPYC).", "r²SCAN single point, 6 runs (8 atoms): from 9 s (500 k-points, light settings) to 42 s (864 k-points, spin-polarised) on 4 vCPUs (AMD EPYC), summing to 1.9 min.", "r²SCAN single point, 14 runs (spin-polarised): from 5 s (16 atoms, 256 k-points, light settings) to 20 s (16 atoms, 432 k-points) on 16 vCPUs (AMD EPYC), summing to 3.1 min.", "r²SCAN relaxation, 5 runs (spin-polarised): from 12 s (16 atoms, 256 k-points, 5 steps) to 32 s (16 atoms, 240 k-points, 7 steps) on 16 vCPUs (AMD EPYC), summing to 97 s.", "r²SCAN single point, 6 runs (8 atoms, 500 k-points, spin-polarised, light settings): 90 s to 7.2 min each on 4 vCPUs (AMD EPYC), summing to 24 min.", "r²SCAN single point, 13 runs (16 atoms, spin-polarised, light settings): from 26 s (256 k-points) to 10 min (250 k-points) on 16 vCPUs (AMD EPYC), summing to 58 min.", "r²SCAN single point with band energies, 2 runs (8 atoms, 1,323 k-points, spin-polarised): 12 s (bands at 9 k-points) and 22 s (bands at 266 k-points) on 16 vCPUs (AMD EPYC).", "Together these used 19 vCPU-hours."]}}